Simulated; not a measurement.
{"film": "amorphous In₂O₃", "defect": "an added O₂ molecule", "series": "O₂ molecules in amorphous In₂O₃, from site to site", "method": "Plane-wave PAW DFT in our DFT code, at the one k-point (¼, ¼, ¼) and at the film's own fixed lattice. r²SCAN found the structures, with the middle of a smooth cutoff at 330 eV in the searches and then at 540 eV. HSE06, DD-PBE0 and HISS are single points at those structures, at 510 eV. DD-PBE0 has 1/ε∞ = 0.243 of exact exchange, by the film's calculated ε∞, and HISS is a double range-separated hybrid. An even number of electrons was relaxed without spin, and then tested for a lower magnetic state in r²SCAN, but not in the hybrids. \"HSE06, relaxed\" is no single point, but has each structure converged again in HSE06. At each charge DFT relaxed starting structures about the site. Where a first round of those gave a form of the wanted sort, with an even number of electrons, a learned potential proposed more. The lowest form of that sort was taken, which needn't be the lowest in the cell. Where hops were searched, it then settled, step by step, into any lower minimum that it reaches with its charge kept, either over less than 0.2 eV or, if that minimum is no hop away, by a way no higher than its lowest hop. The film wasn't annealed about it. The two added O stay bonded: as a molecule at 0, a superoxide at −1 and a peroxide at −2. Unlike other even forms, the molecule was relaxed with spin, as a triplet, and has to keep at least 1.4 of its spin of 2 on its own atoms. Two separate added O may lie lower, and so may the charge −4, as two oxide ions. The first starts lay within about 3.5 Å of the chosen O, and were followed wherever they relaxed to. No dispersion correction was added, which would lower a molecule's energy in the film. Its turning and rattling are treated as harmonic vibrations, which is crude in a wide void. A formation energy has the Fermi level at the same method's conduction edge, counts O from ½O₂ at rest, and has Kumagai and Oba's correction for a charge's images. A level (q/q′) is the Fermi level at which those charges' lowest forms tie. Unless they say otherwise, levels are counted from the same method's conduction edge in the perfect cell, with its atoms at rest, so a positive one is in the band. The valence edge is that cell's highest filled level, and a level under it means that the holes would rather be in the band. Two charges' forms may lie at different places, and what is calculated from both then includes the energy of that move. The edges are from a 2×2×2 mesh through Γ. Electrons that spread over more than a quarter of the atoms are the band's, and give no value. Atoms' charges and spins, lengths and harmonic wavenumbers are r²SCAN's, the last with all but the defect's own atoms held. A free energy adds the ideal gases, those atoms' modes and an O₂'s spin states, less the chosen O's three modes for each O of the film that those atoms include or replace, and no other change in the film's vibrations or edges. To see whether the glass itself had relaxed, each of r²SCAN's forms was undone and relaxed, which can miss a gain. A form one hop away wasn't, and may include one. It's the end of a hop that was recorded, and others may end lower. In, Ga and Zn count as bonded to O, F or N within 2.65, 2.35 and 2.5 Å, and to Cl within 0.35 more. Two anions are bonded within 2.1 Å, or 2.3 with Cl. A metal's count of O leaves out an added O₂. Its bond to O is broken or made if it passes that length by 0.15 Å on both sides. Coordinates are in Å from the middle of the defect's anions, or from the O that has most of a lone hole, as are a form's distances to the chosen site and to other forms. The film's change leaves out any atom that is added or taken out, with its bonds.", "film's_making": "The film is modelled by 7 cubic, periodic and stoichiometric cells of 180 atoms, with no surface and no hydrogen of their own. A learned potential cooled each from a melt, at 30 K/ps from 1,900 to 700 K, at no pressure. Most compositions were cooled more slowly, but those like this one then tend to crystallise. 5 more of this film's cells were dropped for beginning to crystallise. r²SCAN relaxed the cells to zero pressure, though a cube keeps a shear stress of about 1 GPa, and aged them: it put a vacancy (neutral, and +2) or a proton at each O, or a hydride beside each metal atom, relaxed, undid that and relaxed again, and kept any form that was over 0.04 eV lower with no O–O or metal–metal bond. A wider search can still find lower ones. A sputtered or ALD film isn't made so, and its structure may differ.", "known_errors": "At 30 sites of ten such defects in three compositions, r²SCAN's search was repeated with up to twice the starts and other random shakes. Of their 55 forms, 51 kept their energy within 0.05 eV. The other four differed by 0.3 to 0.5 eV (20 to 35% of r²SCAN's mean gap), two each way, so a search can miss a lower form. In cells four times as large, relaxed again in r²SCAN at the lower cutoff and with no new search, 55 formation energies moved by 0.13 eV, and 39 levels by 0.12 (root mean squares; both about 9% of that gap). Those of charged added O, of two holes and of two trapped electrons moved by up to 0.5. At the same structures, 16 r²SCAN levels differed in VASP by 0.04 eV, and 47 formation energies by 0.08 (root mean squares; 3 and 6% of that gap). From each method's conduction edge, 27 two-electron levels of added O, and of N, F or Cl in an O's place, lay on average 0.60 eV higher in r²SCAN than in the RPA with G₀W₀'s edge, and 0.42 higher in HSE06 (20 and 14% of G₀W₀'s gap). DD-PBE0's and HISS's differed from the RPA's by 2 and 4% of it (root mean squares).", "lab_check": "No energy or level of this defect in an amorphous film was compared with a measurement, so those and their trends with composition are unchecked. We found no sound measured energy of a peroxide of In, Ga or Zn. In crystals, the enthalpies of making Li₂O₂, SrO₂ and BaO₂ from their metals' oxides and O₂ were compared with measured ones, at 298 K and with r²SCAN's harmonic modes. HSE06's were too high by 0.29 eV for each added O (a root mean square; 49% of their size), which misses our bar of 0.2 eV, DD-PBE0's by 49%, HISS's by 41% and r²SCAN's by 27%. HSE06's changes between metals were off by 17% of the measured changes, within our bar of 50%. HSE06's gap of amorphous InGaZnO₄ is 21% under measured ones, and DD-PBE0's and HISS's are 8 to 9% over.", "cell": {"atoms": "In72 O108", "side_Å": 13.43, "film's_density_g/cm³": 6.77}, "site": "cell 5, site 140, an O that was chosen beside its cell's widest void", "cell's_gap_eV": {"r²SCAN": 1.09, "HSE06": 1.99, "DD-PBE0": 2.61, "HISS": 2.88, "HSE06, relaxed": 2.06}, "calculated_static_permittivity_in_the_correction": 15.9, "charges": [{"charge": "0", "starting_structures": "28, of which 4 shared their charge with a band, or had another spin on the molecule", "it_is": "a triplet O₂ molecule", "bonds": ["O–O at 1.222 Å"], "its_anions": [{"atom": "O", "its_metals_(and_how_many_O_each_has)": "none", "Bader_charge_e": -0.1, "spin": 0.84}, {"atom": "O", "its_metals_(and_how_many_O_each_has)": "none", "Bader_charge_e": -0.12, "spin": 0.87}], "from_the_chosen_site_Å": 2.06, "film's_change": {"furthest_move": "O by 0.52 Å", "move_over_0.5_Å": "1 O"}, "atoms_within_3.5_Å_xyz": "O 0.25 0.27 -0.49; O -0.25 -0.27 0.49; O 2.10 -0.96 1.12; O -1.97 1.74 0.42; O -2.26 -1.06 -1.15; In -2.04 0.95 -1.68; In -1.18 -2.60 -0.41; In -0.16 2.80 0.88; O 1.68 1.99 1.50; In 2.93 0.83 0.31; O 0.64 -2.61 -1.61; O 0.12 -2.93 1.15; In 0.80 -1.43 2.70; O -0.45 0.76 -3.08; O 0.47 2.94 -1.22; In 2.02 -2.67 -0.09; O 2.85 0.69 -1.83", "its_own_atoms'_wavenumbers_cm⁻¹": [1428, 242, 195, 169, 118, 106], "formation_energy_eV": {"r²SCAN": 0.85, "HSE06": 1.35, "DD-PBE0": 1.34, "HISS": 1.25, "HSE06, relaxed": 1.34}, "to_add_for_a_free_energy_eV": {"against": "0.2 bar of O₂", "100 °C": 0.63, "250 °C": 0.87}}, {"charge": "−1", "starting_structures": "14, of which 2 shared their charge with a band, or had another spin on the molecule", "it_is": "a superoxide ion", "bonds": ["O–O at 1.330 Å"], "its_anions": [{"atom": "O", "its_metals_(and_how_many_O_each_has)": "In at 2.36 Å (5 O), In at 2.51 Å (5 O)", "Bader_charge_e": -0.45, "spin": 0.41}, {"atom": "O", "its_metals_(and_how_many_O_each_has)": "In at 2.36 Å (4 O), In at 2.65 Å (6 O)", "Bader_charge_e": -0.4, "spin": 0.46}], "from_the_chosen_site_Å": 2.05, "film's_change": {"furthest_move": "O by 0.68 Å", "move_over_0.5_Å": "2 O", "bonds_broken": "1 In–O", "bonds_made": "1 In–O"}, "its_own_atoms'_wavenumbers_cm⁻¹": [1144, 407, 299, 216, 210, 164], "highest_filled_Kohn–Sham_level,_where_it's_over_the_valence_edge_and_lies_at_the_defect,_from_the_conduction_edge_eV": {"r²SCAN": -0.68, "HSE06": -1.75, "DD-PBE0": -2.37, "HSE06, relaxed": -1.67}, "formation_energy_eV": {"r²SCAN": 0.38, "HSE06": 0.61, "DD-PBE0": 0.33, "HISS": -0.09, "HSE06, relaxed": 0.6}, "of_which_the_images'_correction_in_r²SCAN_eV": 0.06, "to_add_for_a_free_energy_eV": {"against": "0.2 bar of O₂", "100 °C": 0.7}}, {"charge": "−2", "starting_structures": "40", "it_is": "a peroxide ion", "bonds": ["O–O at 1.490 Å"], "its_anions": [{"atom": "O", "its_metals_(and_how_many_O_each_has)": "In at 2.24 Å (5 O), In at 2.35 Å (6 O), In at 2.51 Å (5 O)", "Bader_charge_e": -0.73}, {"atom": "O", "its_metals_(and_how_many_O_each_has)": "In at 2.28 Å (4 O), In at 2.28 Å (5 O)", "Bader_charge_e": -0.7}], "from_the_chosen_site_Å": 2.15, "film's_change": {"furthest_move": "O by 0.72 Å", "move_over_0.5_Å": "2 O", "bonds_broken": "2 In–O", "bonds_made": "1 In–O"}, "atoms_within_3.5_Å_xyz": "O -0.35 -0.41 0.52; O 0.35 0.41 -0.52; In 0.14 2.49 0.38; In -1.34 0.85 -1.98; O -1.84 1.76 -0.09; In 0.92 -1.44 2.05; In -0.89 -2.44 -0.84; In -1.86 0.62 1.99; O 2.51 -1.15 0.67; O -2.00 -1.09 -1.82; O 2.07 2.00 1.06; In 3.05 0.68 -0.20; O 0.42 -3.09 0.60; O -0.32 2.13 2.52; O -1.09 -1.45 2.84; O 0.75 2.88 -1.72; O 0.92 -2.59 -2.13", "its_own_atoms'_wavenumbers_cm⁻¹": [847, 478, 374, 348, 265, 235], "highest_filled_Kohn–Sham_level,_where_it's_over_the_valence_edge_and_lies_at_the_defect,_from_the_conduction_edge_eV": {"r²SCAN": -0.46, "HSE06": -1.43, "DD-PBE0": -2.06, "HISS": -2.39, "HSE06, relaxed": -1.4}, "formation_energy_eV": {"r²SCAN": 0.2, "HSE06": 0.32, "DD-PBE0": -0.24, "HISS": -0.84, "HSE06, relaxed": 0.26}, "of_which_the_images'_correction_in_r²SCAN_eV": 0.29, "to_add_for_a_free_energy_eV": {"against": "0.2 bar of O₂", "100 °C": 0.76}}], "between_the_charges'_forms_in_r²SCAN_Å": {"0 and −1": 0.4, "0 and −2": 0.6, "−1 and −2": 0.2}, "levels_from_the_conduction_edge_eV": {"(0/−2)": {"r²SCAN": -0.33, "HSE06": -0.51, "DD-PBE0": -0.79, "HISS": -1.04, "HSE06, relaxed": -0.54}, "(0/−1)": {"r²SCAN": -0.48, "HSE06": -0.73, "DD-PBE0": -1.01, "HISS": -1.33, "HSE06, relaxed": -0.74}, "(−1/−2)": {"r²SCAN": -0.18, "HSE06": -0.29, "DD-PBE0": -0.57, "HISS": -0.75, "HSE06, relaxed": -0.34}}, "correlation_energy_U,_the_second_electron's_level_less_the_first's_eV": {"r²SCAN": 0.3, "HSE06": 0.44, "DD-PBE0": 0.44, "HISS": 0.58, "HSE06, relaxed": 0.41}, "stablest_of_these_charges_at_the_conduction_edge,_before_any_hop": {"r²SCAN": "−2", "HSE06": "−2", "DD-PBE0": "−2", "HISS": "−2", "HSE06, relaxed": "−2"}, "those_methods_agree_on_it": true, "note_on_the_runs": "A run of rough relaxations has up to four, with the time of all and the steps of the longest.", "run_times": ["rough r²SCAN relaxations of a search, in our DFT code, 8 runs (180 to 182 atoms): 38 to 2,550 s each on 8 vCPUs (AMD EPYC, Intel Xeon).", "rough r²SCAN relaxations of a search, in our DFT code, 27 runs (180 to 182 atoms): 93 to 3,629 s each on 4 vCPUs (AMD EPYC, Intel Xeon).", "relaxations with a learned potential, and not DFT, 2 runs (182 atoms): 7 to 8 s each on one shared H100.", "r²SCAN relaxation and single point, in our DFT code (182 atoms): 2,022 s on 16 vCPUs (Intel Xeon).", "single points in HSE06, DD-PBE0, HISS, with the search for lower states, in our DFT code (182 atoms): 12,208 s on 32 vCPUs (Intel Xeon).", "HSE06 relaxation and single point, in our DFT code (182 atoms): 9,670 s on 32 vCPUs (Intel Xeon).", "r²SCAN force constants by finite differences, in our DFT code, 4 runs (180 to 182 atoms): 253 to 1,757 s each on 8 vCPUs (AMD EPYC, Intel Xeon).", "r²SCAN relaxation and single point, in our DFT code, 2 runs (182 atoms): 501 to 592 s each on 8 vCPUs (AMD EPYC, Intel Xeon).", "single points in HSE06, DD-PBE0, HISS, with the search for lower states, in our DFT code (182 atoms): 12,730 s on 16 vCPUs (Intel Xeon).", "HSE06 relaxation and single point, in our DFT code (182 atoms): 2,754 s on 16 vCPUs (AMD EPYC).", "single points in HSE06, DD-PBE0, HISS, with the search for lower states, in our DFT code (182 atoms): 41 s on one H100.", "HSE06 relaxation and single point, in our DFT code (182 atoms): 22 s on one H100.", "the molecule O₂ in each method, in our DFT code (2 atoms): 53 s on one H200.", "r²SCAN relaxation and single point, in our DFT code (180 atoms): 15 s on one H200.", "single points in HSE06, DD-PBE0, HISS, with the search for lower states, in our DFT code (180 atoms): 36 s on one H200.", "HSE06 relaxation and single point, in our DFT code (180 atoms): 24 s on one H200.", "single points in r²SCAN, HSE06, DD-PBE0, HISS, with the search for lower states, in our DFT code (180 atoms): 147 s on one H200.", "single points in HSE06, with the search for lower states, in our DFT code (180 atoms): 46 s on one H200."]}